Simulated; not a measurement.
{"formula": "Ag7Se3F", "space_group": "Cm", "property": "Bader charges", "method": {"name": "r²SCAN, with Bader's analysis of the density", "program": "our DFT code", "known_error": "In our tests on over 100 crystals, our DFT code's and VASP's mean charges of an element differed by 0.01 e in the median, and by about 0.3 e at most, in perchlorates, where our DFT code's match a calculation with all the electrons."}, "notes": ["Sites are numbered by element in the order of the structure's list, and are given only where an element's atoms differ by 0.05 e or more.", "A Bader charge is not an oxidation state: in a salt it's usually smaller, and in an alloy it also counts how the atoms share the space.", "Our own script averages the atoms' charges, and gives any maximum of the density on a bond between two like atoms of a non-metal or metalloid to those atoms.", "Electrons between the atoms, as in an electride, count as an atom's unless the density has a maximum there."], "caution": "The crystal's structure or ground state is in some doubt; see the notes after the results.", "values": {"mean_charges_e": {"Ag": 0.35, "Se": -0.57, "F": -0.77}, "charges_of_unlike_sites_e": {"Ag1": 0.34, "Ag2": 0.4, "Ag3": 0.42, "Ag4": 0.24, "Ag5": 0.42}, "mean_basin_volumes_Å3": {"Ag": 18.7, "Se": 23.4, "F": 12.6}}, "structure": {"cell": {"a": 9.15, "b": 9.81, "c": 5.438, "beta": 118.72}, "sites": [["Ag", "2a", 0, 0, 0], ["Ag", "2a", 0.3341, 0, 0.5998], ["Ag", "2a", 0.6303, 0, 0.3802], ["Ag", "4b", -0.0933, 0.2071, 0.5955], ["Ag", "4b", 0.2598, 0.234, -0.0317], ["Se", "2a", 0.659, 0, 0.904], ["Se", "4b", 0.0989, 0.2085, 0.3644], ["F", "2a", 0.3144, 0, 1.0744]], "relaxed_in": "r²SCAN", "starting_structure": "a calculated one from the Alexandria database"}, "ground_state": {"method": "r²SCAN", "program": "our DFT code", "energy_above_hull_meV_per_atom": 66, "magnetic_order": "none"}, "notes_on_the_results": {"notes": ["The remaining notes are on the crystal's structure and ground state.", "The crystal's relaxation moved far from the starting structure.", "Started from a learned potential's guess instead, DFT relaxes the crystal into another form, with space group Cm and 20.46 Å³ per atom, which is 23 meV per atom lower, and which the energy above the hull doesn't count."]}, "run_times": {"this_property": ["Our DFT code, r²SCAN single point with Bader charges (11 atoms, 441 k-points): 27 s on 16 vCPUs (AMD EPYC)."]}}